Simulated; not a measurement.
{"formula": "CsK3Na2Sb2", "space_group": "P3m1", "property": "band gap", "method": {"name": "HSE06, without phonons or spin–orbit coupling, but for the values that name the coupling", "program": "dft", "known_error": "In our tests on 27 semiconductors to which it gave under 1 eV, HSE06 missed the measured gap by 0.2 eV on average."}, "notes": ["The change that spin–orbit coupling makes to the gap is from HSE06 made self-consistent with it.", "In our tests on 16 gaps under 4 eV, HSE06 with the coupling was 0.2 eV narrower than measured on average, and it can be 1 eV narrower in an ionic crystal."], "structure": {"cell": {"a": 5.624, "c": 11.394}, "sites": [["Cs", "1a", 0, 0, 0], ["K", "1a", 0, 0, 0.3316], ["K", "1b", "1/3", "2/3", 0.4974], ["K", "1b", "1/3", "2/3", 0.8169], ["Na", "1c", "2/3", "1/3", 0.1867], ["Na", "1c", "2/3", "1/3", 0.6515], ["Sb", "1a", 0, 0, 0.6549], ["Sb", "1b", "1/3", "2/3", 0.1791]], "relaxed_in": "r²SCAN+rVV10", "starting_structure": "a calculated one from the Open Quantum Materials Database"}, "values": {"band_gap_eV": 0.96, "gap_type": "direct", "valence_top_at": "Γ", "conduction_bottom_at": "Γ", "least_direct_gap_eV": 0.96, "band_gap_with_spin_orbit_eV": 0.79, "least_direct_gap_with_spin_orbit_eV": 0.79}, "ground_state": {"method": "r²SCAN+rVV10", "program": "dft", "energy_above_hull_meV_per_atom": 25, "band_gap_eV": 0.8, "band_gap_with_spin_orbit_eV": 0.65, "magnetic_order": "none"}, "run_times": {"this_property": ["HSE06 single point with band energies (8 atoms, 75 k-points, bands at 5 k-points): 81 s on 16 vCPUs (Intel Xeon).", "HSE06 single point (8 atoms, 18 k-points): 10 s on 16 vCPUs (Intel Xeon).", "HSE06+SOC single point (8 atoms, 18 k-points): 58 s on 16 vCPUs (Intel Xeon).", "Together these used 40 vCPU-minutes."]}}